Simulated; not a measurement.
{"material": "amorphous W₃₈Mo₃₆B₂₆", "family": "amorphous metals", "design": {"base": "Mo", "second": "B", "second_percent": 26, "third": "W", "third_percent": 38, "fourth": null, "fourth_percent": 0}, "nominal_atomic_percent": {"B": 26.0, "Mo": 36.0, "W": 38.0}, "method": "The learned potential PET-MAD-S 1.6 cooled 6 melts of about 100 atoms (starting temperature 4500 K) at 120 K/ps, with its pressure corrected to DFT's, to 45% of their starting temperature, and then to 300 K in a few ps. r²SCAN then relaxed each glass's atoms and volume at 0 K. So fast a quench leaves more disorder than a real glass has, and the composition may really crystallise or unmix. VASP then calculated the cells in r²SCAN at one k-point, without spin. A cell counts as relaxed if no force is over 0.15 eV/Å. For the moduli, our DFT code relaxed the atoms of each cell further, to a tolerance of 0.01 eV/Å, in r²SCAN at one k-point, at VASP's volume and with spin treated as in VASP. In the cells that gave moduli, no atom moved by more than 0.06 Å. Our DFT code then relaxed the atoms again under each of six strains, at ±1%. A cell gives no moduli if an atom then moves by over 0.15 Å. The cells that stay elastic may be stiffer than the others. A standard error from two or three cells can be far too small. One k-point is coarse for a metal, so a finer mesh could move the moduli either way. The moduli are Voigt's averages, an upper bound. Neighbours are counted within the mean of their solid-angle shells (but within 0.4 Å of the sum of their covalent radii for a pair of B or P with B, Si, P or Ge), and their means are over the atoms. The mean bond length averages each kind of bond's median. The formation energy is from the elements' crystals and molecules, whose runs had their own cutoff and k-meshes, with no correction.", "check_against_measurements": {"summary": "Against measurements on amorphous metals, this method's mean error, and its root-mean-square error in a change, were: density 3% high and 9% (31 cases); Young's modulus 9% low and 17% (58 cases, and 2 with no value). Over amorphous materials of all sorts, they were 1% high and 2% for 50 bond lengths, and 1% high and 13% for 53 coordination numbers. No formation energy or thermal conductivity was compared. Magnetisations were compared almost only for alloys rich in Fe, Co and Ni. The spins start parallel, so a dilute alloy can keep a moment here and really be no ferromagnet, as Co₄₅Y₅₅ did, with 0.12 T. Moduli for which DFT relaxed the atoms under strain, as here, weren't compared with measurements. In those that were, a learned potential proposed how the atoms shift, which relaxes them less fully, and so gives stiffer values. So this record's method is probably further below measured moduli, on average, than that comparison shows.", "properties": {"density": {"bar": "missed, with an error in a change of 9%, against a bar of 5.5% and 80% for predicting no change", "least_change_taken_as_resolved": "10%"}, "Young's modulus": {"bar": "unchecked", "least_change_taken_as_resolved": "22%"}}}, "density_g_per_cm3": {"mean": 13.152, "standard_error": 0.016, "cells": 6}, "youngs_modulus_gpa": {"mean": 214.299, "standard_error": 7.14, "cells": 3}, "mean_coordination": {"mean": 12.013, "standard_error": 0.085, "cells": 6}, "mean_bond_length_angstrom": {"mean": 2.689, "standard_error": 0.003, "cells": 6}, "formation_energy_ev_per_atom": {"mean": 0.082, "standard_error": 0.01, "cells": 6}, "reuss_lower_bound_on_youngs_modulus_gpa": 201.72, "neighbours": {"B": {"B": {"number": 0.59, "median_distance_angstrom": 1.822}, "Mo": {"number": 3.878, "median_distance_angstrom": 2.373}, "W": {"number": 4.122, "median_distance_angstrom": 2.352}}, "Mo": {"B": {"number": 2.801, "median_distance_angstrom": 2.373}, "Mo": {"number": 5.259, "median_distance_angstrom": 2.907}, "W": {"number": 5.264, "median_distance_angstrom": 2.878}}, "W": {"B": {"number": 2.82, "median_distance_angstrom": 2.352}, "Mo": {"number": 4.987, "median_distance_angstrom": 2.878}, "W": {"number": 5.307, "median_distance_angstrom": 2.872}}}, "notes_on_the_results": {"remarks": ["Cell 1 gave no elastic constants. An atom moved by over 0.15 Å under a strain of 1%, which doesn't count as elastic.", "Cell 2 gave no elastic constants. An atom moved by over 0.15 Å under a strain of 1%, which doesn't count as elastic.", "Cell 5 gave no elastic constants. An atom moved by over 0.15 Å under a strain of 1%, which doesn't count as elastic."]}, "run_times": ["tight r²SCAN relaxation in our DFT code, 6 runs (100 atoms): 22 to 42 s each on 16 vCPUs (AMD EPYC).", "r²SCAN relaxations in our DFT code at a strain of each sign, 23 runs (100 atoms): 51 to 137 s each on 16 vCPUs (AMD EPYC, Intel Xeon)."]}